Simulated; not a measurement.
{"formula": "Sr7Zr(BO3)6", "space_group": "R-3", "property": "electric field gradients and quadrupole couplings", "method": {"name": "r²SCAN", "program": "dft", "known_error": "In our tests on 74 crystals, 83 quadrupole couplings of various elements lay typically 10% from the measured ones, and within 25% four times in five, though small ones can be far off."}, "notes": ["The gradients are for atoms at rest. Vzz is the tensor's principal value of largest size. A coupling is the size of eQVzz/h, for the isotope's tabulated quadrupole moment Q (Stone, IAEA, INDC(NDS)-0833, 2021). A site's number counts its element's sites in the structure's order.", "The remaining notes are on the crystal's structure and ground state.", "The gap in r²SCAN is typically 20 to 30% too narrow, by our tests."], "caution": "Some of these results are doubtful; see the notes after them.", "structure": {"cell": {"a": 12.512, "c": 9.447}, "sites": [["Sr", "3a", 0, 0, 0], ["Sr", "18f", 0.0415, 0.4619, 0.3178], ["Zr", "3b", 0, 0, 0.5], ["B", "18f", 0.055, 0.1997, 0.2426], ["O", "18f", 0.0093, 0.744, 0.7973], ["O", "18f", 0.0424, 0.1576, 0.3837], ["O", "18f", 0.0501, 0.8678, 0.1564]], "relaxed_in": "r²SCAN", "starting_structure": "a calculated one from the Materials Cloud three-dimensional crystals database, as copied in the data set Massive Atomic Diversity"}, "values": {"sites": {"Sr1": {"Vzz_1e21_V_per_m2": -0.74, "asymmetry": 0.0, "isotope": "87Sr", "quadrupole_coupling_size_MHz": 5.49, "highest_NQR_line_MHz": 0.914}, "Sr2": {"Vzz_1e21_V_per_m2": -6.62, "asymmetry": 0.4, "isotope": "87Sr", "quadrupole_coupling_size_MHz": 48.8, "highest_NQR_line_MHz": 8.04}, "Zr": {"Vzz_1e21_V_per_m2": 4.39, "asymmetry": 0.0, "isotope": "91Zr", "quadrupole_coupling_size_MHz": 18.7, "highest_NQR_line_MHz": 5.61}, "B": {"Vzz_1e21_V_per_m2": 2.65, "asymmetry": 0.39, "Vzz_axis": "at 90° to its shortest bond (to O)", "isotope": "11B", "quadrupole_coupling_size_MHz": 2.6, "highest_NQR_line_MHz": 1.33}, "O1": {"Vzz_1e21_V_per_m2": -5.94, "asymmetry": 0.41, "isotope": "17O", "quadrupole_coupling_size_MHz": 3.68, "highest_NQR_line_MHz": 1.07}, "O2": {"Vzz_1e21_V_per_m2": -5.12, "asymmetry": 0.92, "isotope": "17O", "quadrupole_coupling_size_MHz": 3.17, "highest_NQR_line_MHz": 0.849}, "O3": {"Vzz_1e21_V_per_m2": -5.98, "asymmetry": 0.57, "isotope": "17O", "quadrupole_coupling_size_MHz": 3.7, "highest_NQR_line_MHz": 1.05}}}, "ground_state": {"method": "r²SCAN", "program": "dft", "energy_above_hull_meV_per_atom": 0, "magnetic_order": "none"}, "notes_on_the_results": {"notes": ["By Löwdin's projections, B's p orbital along the axis of Vzz holds 0.56 electrons, and the two across it 0.65 each on average. These counts move charge from anions to cations, so they compare only between sites with like neighbours, and to about 0.03 electron. So small an imbalance says little about the gradient.", "Where the asymmetry is near 1, Vzz's sign and axis say little."]}, "run_times": {"this_property": ["r²SCAN single point with electric field gradients (32 atoms, 100 k-points): 19 s on 16 vCPUs (Intel Xeon).", "r²SCAN single point (32 atoms, 100 k-points): 14 s on 16 vCPUs (Intel Xeon).", "Together these used 8.8 vCPU-minutes."]}}